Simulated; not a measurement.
{"formula": "C14H10CdN6Zn", "space_group": "Cccm", "property": "orbital make-up of the electronic states", "method": {"name": "r²SCAN+rVV10, with Löwdin's projections of the states", "program": "our DFT code", "known_error": "In our tests on 61 crystals, our DFT code and VASP agreed within 0.05 eV on a centre and 1 point on a share nine times in ten, but another choice of orbitals often changes a share by 10 to 60% of itself, and typically moves a centre by 0.1 eV, or by 0.3 for an early metal's d and 0.7 for a metal's p."}, "notes": ["Our DFT code projects the states on free atoms' orbitals, made orthogonal by Löwdin's method, and our own script averages over energy, so counts and shares are approximate.", "A shell's centre is the mean energy of the middle 80% of its filled states, over all its element's atoms, and its marks are the means around their 10% and 90% points. Its count includes its share of the bonds, so a formally empty shell has one too.", "What a shell has below the lowest energy that is counted, as in the 2s bands of N, O and F, is left out, so its count can be short.", "In our tests against measurement (in arXiv:1505.05245 and arXiv:2007.11150), r²SCAN put the d states of Zn and Cd 1.6 to 3.2 eV too high.", "Energies are from the valence-band top, and states are counted down to −12 eV, or −17 for Cd 4d and Zn 3d. A shell may have gaps between its marks, so its centre is a mean and needn't be a level. Weight in a distant band can pull a mark far out, and the centre too.", "The shares of the highest filled and the lowest empty state are means over any states that are degenerate with them. Those within 0.3 eV can differ, since a flatter band nearby can outweigh that state.", "The rest of the states lies in shells that aren't named, such as most elements' outer s, or in no orbital, as between the atoms. Most metals' empty p shells aren't projected on, so their neighbours' counts and shares take in part of that weight.", "The remaining notes are on the crystal's structure and ground state.", "The gap in r²SCAN+rVV10 is typically 20 to 30% too narrow, by our tests."], "caution": "The crystal's structure or ground state is in some doubt; see the notes after the results.", "values": {"filled_shells": {"Cd 4d": {"electrons_per_atom": 10.0, "centre_eV": -5.64, "lower_mark_eV": -6.8, "upper_mark_eV": -3.4}, "Zn 3d": {"electrons_per_atom": 9.9, "centre_eV": -5.12, "lower_mark_eV": -6.2, "upper_mark_eV": -2.8}, "C 2p": {"electrons_per_atom": 2.8, "centre_eV": -3.69, "lower_mark_eV": -8.3, "upper_mark_eV": -0.8}, "N 2p": {"electrons_per_atom": 3.7, "centre_eV": -2.83, "lower_mark_eV": -6.7, "upper_mark_eV": -0.9}, "H 1s": {"electrons_per_atom": 0.7, "centre_eV": -5.23, "lower_mark_eV": -9.4, "upper_mark_eV": -2.4}}, "shares_within_0.3_eV_of_the_valence_band_top_percent": {"C 2p": 57, "N 2p": 25, "Cd 4d": 6, "H 1s": 3, "the rest": 8}, "shares_within_0.3_eV_of_the_conduction_band_bottom_percent": {"C 2p": 71, "N 2p": 24, "the rest": 6}, "shares_of_the_highest_filled_state_percent": {"N 2p": 48, "C 2p": 18, "Cd 4d": 10, "H 1s": 5, "Zn 3d": 1, "the rest": 17}, "shares_of_the_lowest_empty_state_percent": {"C 2p": 71, "N 2p": 22, "the rest": 7}}, "structure": {"cell": {"a": 9.053, "b": 13.621, "c": 14.221}, "sites": [["Cd", "4e", 0.25, 0.25, 0], ["Zn", "4a", 0, 0, 0.25], ["C", "8l", 0.2698, 0.6051, 0], ["C", "16m", 0.056, 0.3365, 0.4191], ["C", "16m", 0.1195, 0.0871, 0.1678], ["C", "16m", 0.1975, 0.3752, 0.416], ["N", "8l", 0.0135, 0.3173, 0], ["N", "16m", 0.1805, 0.1405, 0.1178], ["H", "8l", 0.1192, 0.9248, 0], ["H", "16m", 0.0049, 0.3195, 0.1446], ["H", "16m", 0.2494, 0.3889, 0.3487]], "relaxed_in": "r²SCAN+rVV10", "starting_structure": "a measured one from the Crystallography Open Database"}, "ground_state": {"method": "r²SCAN+rVV10", "program": "our DFT code", "energy_above_hull_meV_per_atom": 254, "magnetic_order": "none"}, "notes_on_the_results": {"notes": ["The remaining notes are on the crystal's structure and ground state.", "Its volume ends 5% smaller than in the measured structure from which it began."]}, "run_times": {"this_property": ["Our DFT code, r²SCAN+rVV10 single point with density of states (64 atoms, 48 k-points, 256-point k-mesh for the density of states): 2.3 min on 16 vCPUs (AMD EPYC)."]}}